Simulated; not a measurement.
{"formula": "NaNiScF6", "space_group": "P-31c", "property": "refractive index and optical absorption", "method": {"name": "r²SCAN+U by independent particles, moved to HSE06's gap, without excitons, local fields, phonons or spin–orbit coupling", "program": "dft", "known_error": "We have no test on magnets, and in our tests on 54 other crystals with direct gaps over 1.2 eV, it missed the refractive index measured below the gap by 3% on average."}, "notes": ["In a magnet one shift for all transitions is crude, and those within an ion's own shell, which colour many such crystals, are missing.", "The onsets share the error of HSE06's gap. In our tests on 44 magnetic insulators of 3d metals, HSE06 missed the measured gap, mostly an edge of absorption, by 0.7 eV on average, and was usually too wide.", "Coordinates of k are in the reciprocal axes of the conventional cell.", "The remaining notes are on the crystal's structure and ground state.", "In our tests on five chlorides and bromides, the gap in r²SCAN with a U was up to 1.5 eV too narrow. We have tested no fluoride, whose gap may be several eV too narrow.", "r²SCAN+U can choose the wrong magnetic order, or give one to a crystal that really has none."], "caution": "The crystal's structure or ground state is in some doubt; see the notes after the results.", "structure": {"cell": {"a": 5.323, "c": 9.6}, "sites": [["Na", "2b", 0, 0, 0], ["Ni", "2c", "1/3", "2/3", 0.25], ["Sc", "2d", "2/3", "1/3", 0.25], ["F", "12i", 0.0016, 0.3592, 0.1385]], "relaxed_in": "r²SCAN+U (U = 2.4 eV on Ni)", "starting_structure": "a calculated one from the Alexandria database"}, "values": {"refractive_index_at_long_wavelengths": 1.47, "electronic_permittivity": 2.15, "refractive_index_at_589_nm": 1.47, "refractive_index_at_589_nm_by_polarisation": {"across c": 1.49, "along c": 1.45}, "birefringence_at_long_wavelengths": 0.039, "birefringence_at_589_nm": 0.04, "abbe_number": 73, "onset_of_direct_absorption_at_1_per_μm_eV": 6.66, "onset_above_band_gap_eV": 0.06, "onset_of_direct_absorption_at_10_per_μm_eV": 7.7, "direct_absorption_at_589_nm_per_μm": 0, "efficiency_of_an_ideal_solar_cell_0.5_μm_thick_by_direct_absorption_percent": 0.0}, "ground_state": {"method": "r²SCAN+U", "program": "dft", "energy_above_hull_meV_per_atom": 35, "magnetic_order": "ferromagnetic", "kind_of_order_is_decided_in_this_method": false}, "notes_on_the_results": {"notes": ["Every transition is moved up by 1.11 eV, which makes the least direct gap 6.60 eV, as in HSE06. That is also its band gap.", "The transition across r²SCAN+U's least direct gap, at a point near k = (0.58, −0.25, 0.4), is forbidden or nearly so: its Kane energy 2|p|²/m is under 0.01 eV. The first transition at that point whose mean Kane energy is 1 eV or more lies 2.53 eV higher.", "The polarisations' onsets lie close together: their spread, from where one reaches 1 per μm to where all do, is 0.03 eV.", "Up to 14 eV, the mean ε₂, smoothed by 0.1 eV, has peaks of 0.40 at 7.7 eV, 0.79 at 8.5 eV, 2.1 at 9.8 eV and 3.9 at 11.6 eV.", "The remaining notes are on the crystal's structure and ground state.", "The magnetic order is undecided, since the lowest states are too close to rank with confidence."]}, "run_times": {"this_property": ["HSE06 single point with band energies (18 atoms, 32 k-points, bands at 3 k-points, spin-polarised): 58 s on 16 vCPUs (Intel Xeon).", "r²SCAN+U single point with independent-particle optics (18 atoms, 196 k-points, 154 bands, k·p interpolation between the k-points, spin-polarised): 36 s on 16 vCPUs (Intel Xeon).", "r²SCAN+U single point with independent-particle optics (18 atoms, 196 k-points, 1 k-point for the optics, 54 empty bands, spin-polarised): 33 s on 16 vCPUs (Intel Xeon).", "Together these used 34 vCPU-minutes."]}}